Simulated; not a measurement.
{"material": "amorphous Hf₀.₇Sm₀.₃O₁.₈₅ on GaN", "family": "amorphous insulators on GaN and silicon carbide", "design": {"channel": "GaN", "host": "Hf", "guest": "Sm", "share": 0.3, "nitrogen": 0}, "what": "one periodic stack of amorphous Hf₀.₇Sm₀.₃O₁.₈₅ and GaN(0001), with two interfaces", "formula": "Ga120Hf24Sm10H18N120O72", "method": "Quenched from the melt with the learned potential PET-MAD, and partly relaxed in r²SCAN (our DFT code) with the channel's inner planes held. The barriers use this stack's line-up, HSE06 edges for the channel, and dielectric-dependent PBE0 edges for the vibrating glass. The channel is two mirrored halves, whose backs are capped with hydrogen and face each other across a gap.", "check_against_measurements": {"summary": "Barriers for holes were compared with 18 photoemission values from three groups, mostly of simple oxides on GaN. A change of insulator within one group's values was 0.63 eV off, against 1.03 eV for predicting no change, but among the metal oxides alone it was hardly better than predicting no change. Barriers for electrons failed the same check (1.6 eV off, no better than no change), and oxynitrides, the interface's own dipole and the other properties are unchecked.", "properties": {"barrier for holes": {"bar": "missed, with an error in a change of 0.63 eV, where 0.5 was allowed and predicting no change gives 1.03", "least_change_taken_as_resolved": "0.65 eV"}}, "failed": {"barrier for electrons": "an error in a change of 1.63 eV, against a bar of 0.50 and 1.60 for predicting no change"}}, "known_limit": "Against 12 measured cases on GaN and SiC, ten of this method's conduction edges were within about 0.8 eV, as often high as low. MgO's was about 3 eV too low, and that of an oxide of Al and Ti 1.5 eV too high. So a change in the barrier for electrons between insulators was no better than predicting none. Where our DFT code holds a lanthanide's 4f shell in the core, it uses pslibrary's PAW files with an added f projector. That projector was set by agreement with VASP, so a repeat in VASP isn't wholly independent.", "caveats": ["The learned potential treated Sm as Y. DFT has Sm with its 4f shell in the core, so the edges leave out any 4f levels.", "By our own rule, a cell is partly crystallised if its cations' strongest Bragg peak is over half a perfect crystal's. Glassy ones have 0.15 to 0.4 of it, and some lie between.", "The hybrid's gaps of these glasses can miss those of real films by about 2 eV either way. Silica's is 9.9 eV against a measured 8.9 (Afanas'ev and Stesmans, 2000), and MgO's barriers on GaN are 2.3 eV for holes and 0.1 for electrons, against a measured 1.2 and 2.8 (Supardan and colleagues, 2019)."], "against_photoemission": "This very pair wasn't compared. In the check's HfO₂ on GaN, the barrier for holes is 0.31 eV above the median of 2 series of measurements (whose values span 1.3 eV). This design may miss by another amount.", "quench_ps": 13.8, "partly_crystallised": false, "strongest_bragg_peak_of_the_cations": 0.228, "barriers_ev": {"electrons": 1.674, "holes": 1.212}, "r2scan_gap_at_one_k_point_ev": 2.39, "largest_force_left_ev_angstrom": 0.082, "structure_from_learned_potential": {"lattice_angstrom": [[9.567, 5.524, 0.0], [-9.567, 5.524, 0.0], [0.0, 0.0, 44.963]], "sites_fractional": [["Ga", 0.9979, 0.496, 0.6244], ["Ga", 0.1626, 0.8322, 0.6238], ["Ga", 0.9968, 0.0, 0.6235], ["Ga", 0.1646, 0.3306, 0.6225], ["Ga", 0.3298, 0.6618, 0.6228], ["Ga", 0.3315, 0.1643, 0.6264], ["Ga", 0.4959, 0.4974, 0.6249], ["Ga", 0.665, 0.8263, 0.6245], ["Ga", 0.4943, 0.9914, 0.6236], ["Ga", 0.662, 0.3286, 0.6247], ["Ga", 0.8315, 0.6594, 0.6233], ["Ga", 0.8293, 0.1616, 0.6217], ["N", 0.1646, 0.6662, 0.6098], ["N", 0.3308, 0.9988, 0.6104], ["N", 0.1673, 0.1645, 0.6097], ["N", 0.3313, 0.4964, 0.6092], ["N", 0.4991, 0.8277, 0.6096], ["N", 0.4956, 0.3302, 0.6108], ["N", 0.6636, 0.6586, 0.6096], ["N", 0.8291, 0.9943, 0.6091], ["N", 0.6607, 0.1613, 0.6099], ["N", 0.8292, 0.4917, 0.6096], ["N", 0.9957, 0.8317, 0.6097], ["N", 0.9976, 0.3303, 0.6091], ["Ga", 0.1663, 0.6667, 0.5664], ["Ga", 0.333, 0.0004, 0.5667], ["Ga", 0.1675, 0.1664, 0.5664], ["Ga", 0.3337, 0.4996, 0.566], ["Ga", 0.5004, 0.8328, 0.5663], ["Ga", 0.4992, 0.333, 0.567], ["Ga", 0.6661, 0.6653, 0.5665], ["Ga", 0.8327, 0.9986, 0.5661], ["Ga", 0.6656, 0.1663, 0.5664], ["Ga", 0.8327, 0.4986, 0.5664], ["Ga", 0.9994, 0.8332, 0.5663], ["Ga", 1.0, 0.3336, 0.566], ["N", 0.0, 0.5, 0.552], ["N", 0.1667, 0.8333, 0.552], ["N", 0.0, 0.0, 0.552], ["N", 0.1667, 0.3333, 0.552], ["N", 0.3333, 0.6667, 0.552], ["N", 0.3333, 0.1667, 0.552], ["N", 0.5, 0.5, 0.552], ["N", 0.6667, 0.8333, 0.552], ["N", 0.5, 0.0, 0.552], ["N", 0.6667, 0.3333, 0.552], ["N", 0.8333, 0.6667, 0.552], ["N", 0.8333, 0.1667, 0.552], ["Ga", 0.0, 0.5, 0.5085], ["Ga", 0.1667, 0.8333, 0.5085], ["Ga", 0.0, 0.0, 0.5085], ["Ga", 0.1667, 0.3333, 0.5085], ["Ga", 0.3333, 0.6667, 0.5085], ["Ga", 0.3333, 0.1667, 0.5085], ["Ga", 0.5, 0.5, 0.5085], ["Ga", 0.6667, 0.8333, 0.5085], ["Ga", 0.5, 0.0, 0.5085], ["Ga", 0.6667, 0.3333, 0.5085], ["Ga", 0.8333, 0.6667, 0.5085], ["Ga", 0.8333, 0.1667, 0.5085], ["N", 0.1667, 0.6667, 0.4943], ["N", 0.3333, 1.0, 0.4943], ["N", 0.1667, 0.1667, 0.4943], ["N", 0.3333, 0.5, 0.4943], ["N", 0.5, 0.8333, 0.4943], ["N", 0.5, 0.3333, 0.4943], ["N", 0.6667, 0.6667, 0.4943], ["N", 0.8333, 1.0, 0.4943], ["N", 0.6667, 0.1667, 0.4943], ["N", 0.8333, 0.5, 0.4943], ["N", 0.0, 0.8333, 0.4943], ["N", 1.0, 0.3333, 0.4943], ["Ga", 0.1667, 0.6667, 0.4507], ["Ga", 0.3333, 1.0, 0.4507], ["Ga", 0.1667, 0.1667, 0.4507], ["Ga", 0.3333, 0.5, 0.4507], ["Ga", 0.5, 0.8333, 0.4507], ["Ga", 0.5, 0.3333, 0.4507], ["Ga", 0.6667, 0.6667, 0.4507], ["Ga", 0.8333, 1.0, 0.4507], ["Ga", 0.6667, 0.1667, 0.4507], ["Ga", 0.8333, 0.5, 0.4507], ["Ga", 0.0, 0.8333, 0.4507], ["Ga", 1.0, 0.3333, 0.4507], ["N", 0.0, 0.5, 0.4365], ["N", 0.1667, 0.8333, 0.4365], ["N", 0.0, 0.0, 0.4365], ["N", 0.1667, 0.3333, 0.4365], ["N", 0.3333, 0.6667, 0.4365], ["N", 0.3333, 0.1667, 0.4365], ["N", 0.5, 0.5, 0.4365], ["N", 0.6667, 0.8333, 0.4365], ["N", 0.5, 0.0, 0.4365], ["N", 0.6667, 0.3333, 0.4365], ["N", 0.8333, 0.6667, 0.4365], ["N", 0.8333, 0.1667, 0.4365], ["Ga", 0.0, 0.5, 0.393], ["Ga", 0.1667, 0.8333, 0.393], ["Ga", 0.0, 0.0, 0.393], ["Ga", 0.1667, 0.3333, 0.393], ["Ga", 0.3333, 0.6667, 0.393], ["Ga", 0.3333, 0.1667, 0.393], ["Ga", 0.5, 0.5, 0.393], ["Ga", 0.6667, 0.8333, 0.393], ["Ga", 0.5, 0.0, 0.393], ["Ga", 0.6667, 0.3333, 0.393], ["Ga", 0.8333, 0.6667, 0.393], ["Ga", 0.8333, 0.1667, 0.393], ["N", 0.1667, 0.6667, 0.3787], ["N", 0.3333, 1.0, 0.3787], ["N", 0.1667, 0.1667, 0.3787], ["N", 0.3333, 0.5, 0.3787], ["N", 0.5, 0.8333, 0.3787], ["N", 0.5, 0.3333, 0.3787], ["N", 0.6667, 0.6667, 0.3787], ["N", 0.8333, 1.0, 0.3787], ["N", 0.6667, 0.1667, 0.3787], ["N", 0.8333, 0.5, 0.3787], ["N", 0.0, 0.8333, 0.3787], ["N", 1.0, 0.3333, 0.3787], ["H", 0.3333, 1.0, 0.356], ["H", 0.1667, 0.1667, 0.356], ["H", 0.3333, 0.5, 0.356], ["H", 0.5, 0.8333, 0.356], ["H", 0.6667, 0.6667, 0.356], ["H", 0.6667, 0.1667, 0.356], ["H", 0.8333, 0.5, 0.356], ["H", 0.0, 0.8333, 0.356], ["H", 1.0, 0.3333, 0.356], ["Ga", 0.005, 0.5016, 0.9979], ["Ga", 0.1724, 0.8329, 0.9998], ["Ga", 0.0056, 0.0037, 0.0003], ["Ga", 0.1798, 0.3349, 0.9984], ["Ga", 0.3382, 0.663, 0.9999], ["Ga", 0.3375, 0.1655, 0.0012], ["Ga", 0.5078, 0.5033, 0.0003], ["Ga", 0.6699, 0.8372, 0.001], ["Ga", 0.5039, 0.9966, 0.0028], ["Ga", 0.6654, 0.3295, 0.0], ["Ga", 0.8398, 0.6718, 0.9994], ["Ga", 0.8377, 0.1728, 0.0018], ["N", 0.1706, 0.664, 0.0135], ["N", 0.3364, 0.9982, 0.0149], ["N", 0.1725, 0.1678, 0.0147], ["N", 0.3403, 0.5002, 0.0148], ["N", 0.5006, 0.8295, 0.0156], ["N", 0.5032, 0.334, 0.0143], ["N", 0.6743, 0.6717, 0.0142], ["N", 0.8381, 0.0044, 0.0145], ["N", 0.6685, 0.1669, 0.0155], ["N", 0.8353, 0.4994, 0.0126], ["N", 0.0057, 0.8362, 0.0139], ["N", 0.0111, 0.3385, 0.0129], ["Ga", 0.1672, 0.666, 0.0572], ["Ga", 0.3331, 0.9994, 0.0581], ["Ga", 0.1672, 0.1672, 0.0578], ["Ga", 0.334, 0.4998, 0.0577], ["Ga", 0.4998, 0.8322, 0.0584], ["Ga", 0.5004, 0.3336, 0.0577], ["Ga", 0.6678, 0.6673, 0.0576], ["Ga", 0.8341, 0.0005, 0.0578], ["Ga", 0.667, 0.167, 0.0585], ["Ga", 0.8339, 0.5001, 0.0569], ["Ga", 0.0007, 0.8338, 0.0574], ["Ga", 0.0028, 0.335, 0.057], ["N", 0.0, 0.5, 0.072], ["N", 0.1667, 0.8333, 0.072], ["N", 0.0, 0.0, 0.072], ["N", 0.1667, 0.3333, 0.072], ["N", 0.3333, 0.6667, 0.072], ["N", 0.3333, 0.1667, 0.072], ["N", 0.5, 0.5, 0.072], ["N", 0.6667, 0.8333, 0.072], ["N", 0.5, 0.0, 0.072], ["N", 0.6667, 0.3333, 0.072], ["N", 0.8333, 0.6667, 0.072], ["N", 0.8333, 0.1667, 0.072], ["Ga", 0.0, 0.5, 0.1155], ["Ga", 0.1667, 0.8333, 0.1155], ["Ga", 0.0, 0.0, 0.1155], ["Ga", 0.1667, 0.3333, 0.1155], ["Ga", 0.3333, 0.6667, 0.1155], ["Ga", 0.3333, 0.1667, 0.1155], ["Ga", 0.5, 0.5, 0.1155], ["Ga", 0.6667, 0.8333, 0.1155], ["Ga", 0.5, 0.0, 0.1155], ["Ga", 0.6667, 0.3333, 0.1155], ["Ga", 0.8333, 0.6667, 0.1155], ["Ga", 0.8333, 0.1667, 0.1155], ["N", 0.1667, 0.6667, 0.1298], ["N", 0.3333, 1.0, 0.1298], ["N", 0.1667, 0.1667, 0.1298], ["N", 0.3333, 0.5, 0.1298], ["N", 0.5, 0.8333, 0.1298], ["N", 0.5, 0.3333, 0.1298], ["N", 0.6667, 0.6667, 0.1298], ["N", 0.8333, 1.0, 0.1298], ["N", 0.6667, 0.1667, 0.1298], ["N", 0.8333, 0.5, 0.1298], ["N", 0.0, 0.8333, 0.1298], ["N", 1.0, 0.3333, 0.1298], ["Ga", 0.1667, 0.6667, 0.1733], ["Ga", 0.3333, 1.0, 0.1733], ["Ga", 0.1667, 0.1667, 0.1733], ["Ga", 0.3333, 0.5, 0.1733], ["Ga", 0.5, 0.8333, 0.1733], ["Ga", 0.5, 0.3333, 0.1733], ["Ga", 0.6667, 0.6667, 0.1733], ["Ga", 0.8333, 1.0, 0.1733], ["Ga", 0.6667, 0.1667, 0.1733], ["Ga", 0.8333, 0.5, 0.1733], ["Ga", 0.0, 0.8333, 0.1733], ["Ga", 1.0, 0.3333, 0.1733], ["N", 0.0, 0.5, 0.1875], ["N", 0.1667, 0.8333, 0.1875], ["N", 0.0, 0.0, 0.1875], ["N", 0.1667, 0.3333, 0.1875], ["N", 0.3333, 0.6667, 0.1875], ["N", 0.3333, 0.1667, 0.1875], ["N", 0.5, 0.5, 0.1875], ["N", 0.6667, 0.8333, 0.1875], ["N", 0.5, 0.0, 0.1875], ["N", 0.6667, 0.3333, 0.1875], ["N", 0.8333, 0.6667, 0.1875], ["N", 0.8333, 0.1667, 0.1875], ["Ga", 0.0, 0.5, 0.2311], ["Ga", 0.1667, 0.8333, 0.2311], ["Ga", 0.0, 0.0, 0.2311], ["Ga", 0.1667, 0.3333, 0.2311], ["Ga", 0.3333, 0.6667, 0.2311], ["Ga", 0.3333, 0.1667, 0.2311], ["Ga", 0.5, 0.5, 0.2311], ["Ga", 0.6667, 0.8333, 0.2311], ["Ga", 0.5, 0.0, 0.2311], ["Ga", 0.6667, 0.3333, 0.2311], ["Ga", 0.8333, 0.6667, 0.2311], ["Ga", 0.8333, 0.1667, 0.2311], ["N", 0.1667, 0.6667, 0.2453], ["N", 0.3333, 1.0, 0.2453], ["N", 0.1667, 0.1667, 0.2453], ["N", 0.3333, 0.5, 0.2453], ["N", 0.5, 0.8333, 0.2453], ["N", 0.5, 0.3333, 0.2453], ["N", 0.6667, 0.6667, 0.2453], ["N", 0.8333, 1.0, 0.2453], ["N", 0.6667, 0.1667, 0.2453], ["N", 0.8333, 0.5, 0.2453], ["N", 0.0, 0.8333, 0.2453], ["N", 1.0, 0.3333, 0.2453], ["H", 0.3333, 1.0, 0.268], ["H", 0.1667, 0.1667, 0.268], ["H", 0.3333, 0.5, 0.268], ["H", 0.5, 0.8333, 0.268], ["H", 0.6667, 0.6667, 0.268], ["H", 0.6667, 0.1667, 0.268], ["H", 0.8333, 0.5, 0.268], ["H", 0.0, 0.8333, 0.268], ["H", 1.0, 0.3333, 0.268], ["O", 0.1965, 0.7313, 0.7117], ["Hf", 0.9681, 0.9131, 0.8732], ["Hf", 0.2517, 0.9098, 0.8846], ["O", 0.9862, 0.5066, 0.9554], ["Sm", 0.426, 0.0564, 0.7535], ["O", 0.6737, 0.7985, 0.6641], ["O", 0.8406, 0.1949, 0.7183], ["O", 0.7868, 0.8976, 0.7818], ["O", 0.3554, 0.0572, 0.8011], ["Sm", 0.8421, 0.0369, 0.9365], ["O", 0.8524, 0.1674, 0.8481], ["O", 0.9893, 0.0695, 0.898], ["O", 0.8574, 0.6858, 0.7726], ["O", 0.6398, 0.2175, 0.9045], ["Sm", 0.1876, 0.1488, 0.9296], ["Hf", 0.3739, 0.4948, 0.9296], ["O", 0.8356, 0.8612, 0.8377], ["Hf", 0.7417, 0.7144, 0.6926], ["O", 0.512, 0.9447, 0.7826], ["O", 0.474, 0.483, 0.6671], ["O", 0.8269, 0.1555, 0.6626], ["Hf", 0.931, 0.3501, 0.7459], ["O", 0.3873, 0.5908, 0.8425], ["Hf", 0.4597, 0.9643, 0.8233], ["O", 0.6547, 0.5231, 0.7157], ["O", 0.8373, 0.2021, 0.9612], ["O", 0.6678, 0.869, 0.9608], ["O", 0.0846, 0.8889, 0.9081], ["O", 0.2383, 0.0181, 0.7302], ["Hf", 0.4485, 0.4794, 0.8158], ["O", 0.3027, 0.3183, 0.7918], ["Sm", 0.6067, 0.7419, 0.8694], ["O", 0.0146, 0.0386, 0.6643], ["O", 0.3503, 0.355, 0.7177], ["O", 0.8191, 0.5127, 0.9133], ["O", 0.1656, 0.8063, 0.9596], ["Hf", 0.4994, 0.337, 0.6939], ["O", 0.7735, 0.3382, 0.769], ["O", 0.4996, 0.9794, 0.9614], ["O", 1.0, 0.2635, 0.7752], ["O", 0.0123, 0.0331, 0.9598], ["Hf", 0.0218, 0.6907, 0.9319], ["Hf", 0.3087, 0.4857, 0.6934], ["O", 0.1595, 0.3365, 0.664], ["Hf", 0.4962, 0.8198, 0.9334], ["O", 0.5133, 0.4381, 0.9065], ["Hf", 0.2351, 0.1337, 0.8186], ["Hf", 0.3786, 0.8007, 0.6944], ["O", 0.5934, 0.92, 0.8463], ["O", 0.0462, 0.0914, 0.7188], ["O", 0.2353, 0.3433, 0.9588], ["O", 0.5135, 0.9537, 0.7229], ["Sm", 0.532, 0.3078, 0.8742], ["O", 0.3283, 0.6446, 0.6638], ["Hf", 0.9919, 0.1942, 0.6885], ["Hf", 0.8203, 0.3422, 0.9329], ["O", 0.5433, 0.6672, 0.7902], ["Hf", 0.6934, 0.5985, 0.9271], ["O", 0.4194, 0.9332, 0.9088], ["Hf", 0.2479, 0.6245, 0.8657], ["Hf", 0.735, 0.7097, 0.8037], ["O", 0.628, 0.3029, 0.6655], ["Hf", 0.0088, 0.6484, 0.6919], ["Sm", 0.9487, 0.899, 0.7502], ["O", 0.3438, 0.1452, 0.9601], ["O", 0.1511, 0.8452, 0.665], ["O", 0.5357, 0.516, 0.9599], ["O", 0.1171, 0.3789, 0.7188], ["O", 0.8818, 0.238, 0.9037], ["O", 0.1555, 0.9642, 0.8514], ["O", 0.4828, 0.9655, 0.6645], ["O", 0.8544, 0.6866, 0.9575], ["Hf", 0.4789, 0.1167, 0.9358], ["O", 0.1394, 0.6981, 0.8947], ["O", 0.8413, 0.6464, 0.664], ["Sm", 0.5796, 0.8206, 0.7545], ["O", 0.5534, 0.1349, 0.8492], ["O", 0.7472, 0.8325, 0.7261], ["O", 0.6123, 0.4801, 0.7883], ["O", 0.6316, 0.5874, 0.8409], ["O", 0.3917, 0.2996, 0.8415], ["Sm", 0.1786, 0.254, 0.7525], ["O", 0.9154, 0.5182, 0.7275], ["O", 0.0847, 0.0602, 0.7851], ["O", 0.3259, 0.1615, 0.6693], ["O", 0.0874, 0.4451, 0.8578], ["O", 0.9613, 0.807, 0.7071], ["O", 0.3644, 0.6515, 0.9588], ["O", 0.6681, 0.9444, 0.9028], ["O", 0.4217, 0.6663, 0.7181], ["O", 0.0053, 0.5107, 0.6645], ["O", 0.8048, 0.7516, 0.8939], ["Hf", 0.6892, 0.0962, 0.8743], ["O", 0.5541, 0.2373, 0.7244], ["Sm", 0.6496, 0.1388, 0.6912], ["Sm", 0.9093, 0.0874, 0.8091], ["Hf", 0.149, 0.9981, 0.6908], ["O", 0.2985, 0.8171, 0.8473], ["O", 0.5716, 0.686, 0.9182], ["O", 0.0825, 0.156, 0.842], ["O", 0.3534, 0.1243, 0.9003], ["Hf", 0.7342, 0.4861, 0.7552], ["Hf", 0.0429, 0.2638, 0.8746], ["O", 0.2182, 0.3395, 0.9012], ["O", 0.6465, 0.2935, 0.9584], ["O", 0.3565, 0.6464, 0.9016]]}, "structure_after_r2scan": {"lattice_angstrom": [[9.567, 5.524, 0.0], [-9.567, 5.524, 0.0], [0.0, 0.0, 44.963]], "sites_fractional": [["Ga", 0.9982, 0.4987, 0.6242], ["Ga", 0.1635, 0.835, 0.6239], ["Ga", 0.9968, 0.0024, 0.623], ["Ga", 0.1642, 0.3323, 0.6221], ["Ga", 0.3294, 0.6649, 0.6225], ["Ga", 0.3315, 0.1668, 0.6261], ["Ga", 0.4953, 0.5006, 0.624], ["Ga", 0.6651, 0.8295, 0.6241], ["Ga", 0.4937, 0.9931, 0.6233], ["Ga", 0.6619, 0.3324, 0.6241], ["Ga", 0.8315, 0.6619, 0.6229], ["Ga", 0.8296, 0.1644, 0.6213], ["N", 0.1641, 0.6688, 0.6096], ["N", 0.3309, 0.0014, 0.6102], ["N", 0.1676, 0.1668, 0.6095], ["N", 0.3303, 0.4992, 0.609], ["N", 0.4988, 0.8298, 0.6093], ["N", 0.495, 0.3329, 0.6104], ["N", 0.664, 0.6619, 0.6095], ["N", 0.8294, 0.9972, 0.6088], ["N", 0.6604, 0.164, 0.61], ["N", 0.8299, 0.4946, 0.6093], ["N", 0.9965, 0.8341, 0.6098], ["N", 0.9977, 0.3327, 0.609], ["Ga", 0.1662, 0.6672, 0.5663], ["Ga", 0.3329, 0.0007, 0.5666], ["Ga", 0.1676, 0.1667, 0.5663], ["Ga", 0.3334, 0.5001, 0.5659], ["Ga", 0.5003, 0.833, 0.5662], ["Ga", 0.4989, 0.3331, 0.5668], ["Ga", 0.6663, 0.6659, 0.5663], ["Ga", 0.8328, 0.9991, 0.5659], ["Ga", 0.6654, 0.1665, 0.5664], ["Ga", 0.8329, 0.499, 0.5663], ["Ga", 0.9996, 0.8335, 0.5664], ["Ga", 0.0, 0.334, 0.5659], ["N", 0.0, 0.5, 0.552], ["N", 0.1667, 0.8333, 0.552], ["N", 0.0, 0.0, 0.552], ["N", 0.1667, 0.3333, 0.552], ["N", 0.3333, 0.6667, 0.552], ["N", 0.3333, 0.1667, 0.552], ["N", 0.5, 0.5, 0.552], ["N", 0.6667, 0.8333, 0.552], ["N", 0.5, 0.0, 0.552], ["N", 0.6667, 0.3333, 0.552], ["N", 0.8333, 0.6667, 0.552], ["N", 0.8333, 0.1667, 0.552], ["Ga", 0.0, 0.5, 0.5085], ["Ga", 0.1667, 0.8333, 0.5085], ["Ga", 0.0, 0.0, 0.5085], ["Ga", 0.1667, 0.3333, 0.5085], ["Ga", 0.3333, 0.6667, 0.5085], ["Ga", 0.3333, 0.1667, 0.5085], ["Ga", 0.5, 0.5, 0.5085], ["Ga", 0.6667, 0.8333, 0.5085], ["Ga", 0.5, 0.0, 0.5085], ["Ga", 0.6667, 0.3333, 0.5085], ["Ga", 0.8333, 0.6667, 0.5085], ["Ga", 0.8333, 0.1667, 0.5085], ["N", 0.1667, 0.6667, 0.4943], ["N", 0.3333, 1.0, 0.4943], ["N", 0.1667, 0.1667, 0.4943], ["N", 0.3333, 0.5, 0.4943], ["N", 0.5, 0.8333, 0.4943], ["N", 0.5, 0.3333, 0.4943], ["N", 0.6667, 0.6667, 0.4943], ["N", 0.8333, 1.0, 0.4943], ["N", 0.6667, 0.1667, 0.4943], ["N", 0.8333, 0.5, 0.4943], ["N", 0.0, 0.8333, 0.4943], ["N", 1.0, 0.3333, 0.4943], ["Ga", 0.1667, 0.6667, 0.4507], ["Ga", 0.3333, 1.0, 0.4507], ["Ga", 0.1667, 0.1667, 0.4507], ["Ga", 0.3333, 0.5, 0.4507], ["Ga", 0.5, 0.8333, 0.4507], ["Ga", 0.5, 0.3333, 0.4507], ["Ga", 0.6667, 0.6667, 0.4507], ["Ga", 0.8333, 1.0, 0.4507], ["Ga", 0.6667, 0.1667, 0.4507], ["Ga", 0.8333, 0.5, 0.4507], ["Ga", 0.0, 0.8333, 0.4507], ["Ga", 1.0, 0.3333, 0.4507], ["N", 0.0, 0.5, 0.4365], ["N", 0.1667, 0.8333, 0.4365], ["N", 0.0, 0.0, 0.4365], ["N", 0.1667, 0.3333, 0.4365], ["N", 0.3333, 0.6667, 0.4365], ["N", 0.3333, 0.1667, 0.4365], ["N", 0.5, 0.5, 0.4365], ["N", 0.6667, 0.8333, 0.4365], ["N", 0.5, 0.0, 0.4365], ["N", 0.6667, 0.3333, 0.4365], ["N", 0.8333, 0.6667, 0.4365], ["N", 0.8333, 0.1667, 0.4365], ["Ga", 0.0, 0.5, 0.393], ["Ga", 0.1667, 0.8333, 0.393], ["Ga", 0.0, 0.0, 0.393], ["Ga", 0.1667, 0.3333, 0.393], ["Ga", 0.3333, 0.6667, 0.393], ["Ga", 0.3333, 0.1667, 0.393], ["Ga", 0.5, 0.5, 0.393], ["Ga", 0.6667, 0.8333, 0.393], ["Ga", 0.5, 0.0, 0.393], ["Ga", 0.6667, 0.3333, 0.393], ["Ga", 0.8333, 0.6667, 0.393], ["Ga", 0.8333, 0.1667, 0.393], ["N", 0.1667, 0.6667, 0.3787], ["N", 0.3333, 1.0, 0.3787], ["N", 0.1667, 0.1667, 0.3787], ["N", 0.3333, 0.5, 0.3787], ["N", 0.5, 0.8333, 0.3787], ["N", 0.5, 0.3333, 0.3787], ["N", 0.6667, 0.6667, 0.3787], ["N", 0.8333, 1.0, 0.3787], ["N", 0.6667, 0.1667, 0.3787], ["N", 0.8333, 0.5, 0.3787], ["N", 0.0, 0.8333, 0.3787], ["N", 1.0, 0.3333, 0.3787], ["H", 0.3333, 1.0, 0.356], ["H", 0.1667, 0.1667, 0.356], ["H", 0.3333, 0.5, 0.356], ["H", 0.5, 0.8333, 0.356], ["H", 0.6667, 0.6667, 0.356], ["H", 0.6667, 0.1667, 0.356], ["H", 0.8333, 0.5, 0.356], ["H", 0.0, 0.8333, 0.356], ["H", 1.0, 0.3333, 0.356], ["Ga", 0.0035, 0.5028, 0.9979], ["Ga", 0.1706, 0.8338, 1.0], ["Ga", 0.0054, 0.0039, 0.0005], ["Ga", 0.1786, 0.3363, 0.9988], ["Ga", 0.3366, 0.664, 0.0001], ["Ga", 0.3366, 0.1664, 0.0013], ["Ga", 0.5056, 0.5034, 0.001], ["Ga", 0.6675, 0.8375, 0.0015], ["Ga", 0.5023, 0.9978, 0.0024], ["Ga", 0.664, 0.3301, 0.0001], ["Ga", 0.8381, 0.6721, 1.0], ["Ga", 0.8369, 0.175, 0.0023], ["N", 0.1692, 0.665, 0.0135], ["N", 0.3352, 0.9989, 0.015], ["N", 0.1719, 0.169, 0.0148], ["N", 0.3392, 0.5016, 0.0151], ["N", 0.4987, 0.8308, 0.0157], ["N", 0.5023, 0.3346, 0.0147], ["N", 0.6728, 0.6724, 0.0145], ["N", 0.8375, 0.0056, 0.0144], ["N", 0.6668, 0.1673, 0.0156], ["N", 0.8342, 0.4999, 0.0128], ["N", 0.0044, 0.8362, 0.0143], ["N", 0.0107, 0.3404, 0.0132], ["Ga", 0.167, 0.6661, 0.0572], ["Ga", 0.333, 0.9995, 0.058], ["Ga", 0.1673, 0.1674, 0.0578], ["Ga", 0.3338, 0.5001, 0.0578], ["Ga", 0.4993, 0.8325, 0.0584], ["Ga", 0.5003, 0.3335, 0.0579], ["Ga", 0.6676, 0.6675, 0.0577], ["Ga", 0.8341, 0.0007, 0.0578], ["Ga", 0.6664, 0.1668, 0.0584], ["Ga", 0.8336, 0.4999, 0.057], ["Ga", 0.0006, 0.8339, 0.0576], ["Ga", 0.0028, 0.3355, 0.0571], ["N", 0.0, 0.5, 0.072], ["N", 0.1667, 0.8333, 0.072], ["N", 0.0, 0.0, 0.072], ["N", 0.1667, 0.3333, 0.072], ["N", 0.3333, 0.6667, 0.072], ["N", 0.3333, 0.1667, 0.072], ["N", 0.5, 0.5, 0.072], ["N", 0.6667, 0.8333, 0.072], ["N", 0.5, 0.0, 0.072], ["N", 0.6667, 0.3333, 0.072], ["N", 0.8333, 0.6667, 0.072], ["N", 0.8333, 0.1667, 0.072], ["Ga", 0.0, 0.5, 0.1155], ["Ga", 0.1667, 0.8333, 0.1155], ["Ga", 0.0, 0.0, 0.1155], ["Ga", 0.1667, 0.3333, 0.1155], ["Ga", 0.3333, 0.6667, 0.1155], ["Ga", 0.3333, 0.1667, 0.1155], ["Ga", 0.5, 0.5, 0.1155], ["Ga", 0.6667, 0.8333, 0.1155], ["Ga", 0.5, 0.0, 0.1155], ["Ga", 0.6667, 0.3333, 0.1155], ["Ga", 0.8333, 0.6667, 0.1155], ["Ga", 0.8333, 0.1667, 0.1155], ["N", 0.1667, 0.6667, 0.1298], ["N", 0.3333, 1.0, 0.1298], ["N", 0.1667, 0.1667, 0.1298], ["N", 0.3333, 0.5, 0.1298], ["N", 0.5, 0.8333, 0.1298], ["N", 0.5, 0.3333, 0.1298], ["N", 0.6667, 0.6667, 0.1298], ["N", 0.8333, 1.0, 0.1298], ["N", 0.6667, 0.1667, 0.1298], ["N", 0.8333, 0.5, 0.1298], ["N", 0.0, 0.8333, 0.1298], ["N", 1.0, 0.3333, 0.1298], ["Ga", 0.1667, 0.6667, 0.1733], ["Ga", 0.3333, 1.0, 0.1733], ["Ga", 0.1667, 0.1667, 0.1733], ["Ga", 0.3333, 0.5, 0.1733], ["Ga", 0.5, 0.8333, 0.1733], ["Ga", 0.5, 0.3333, 0.1733], ["Ga", 0.6667, 0.6667, 0.1733], ["Ga", 0.8333, 1.0, 0.1733], ["Ga", 0.6667, 0.1667, 0.1733], ["Ga", 0.8333, 0.5, 0.1733], ["Ga", 0.0, 0.8333, 0.1733], ["Ga", 1.0, 0.3333, 0.1733], ["N", 0.0, 0.5, 0.1875], ["N", 0.1667, 0.8333, 0.1875], ["N", 0.0, 0.0, 0.1875], ["N", 0.1667, 0.3333, 0.1875], ["N", 0.3333, 0.6667, 0.1875], ["N", 0.3333, 0.1667, 0.1875], ["N", 0.5, 0.5, 0.1875], ["N", 0.6667, 0.8333, 0.1875], ["N", 0.5, 0.0, 0.1875], ["N", 0.6667, 0.3333, 0.1875], ["N", 0.8333, 0.6667, 0.1875], ["N", 0.8333, 0.1667, 0.1875], ["Ga", 0.0, 0.5, 0.2311], ["Ga", 0.1667, 0.8333, 0.2311], ["Ga", 0.0, 0.0, 0.2311], ["Ga", 0.1667, 0.3333, 0.2311], ["Ga", 0.3333, 0.6667, 0.2311], ["Ga", 0.3333, 0.1667, 0.2311], ["Ga", 0.5, 0.5, 0.2311], ["Ga", 0.6667, 0.8333, 0.2311], ["Ga", 0.5, 0.0, 0.2311], ["Ga", 0.6667, 0.3333, 0.2311], ["Ga", 0.8333, 0.6667, 0.2311], ["Ga", 0.8333, 0.1667, 0.2311], ["N", 0.1667, 0.6667, 0.2453], ["N", 0.3333, 1.0, 0.2453], ["N", 0.1667, 0.1667, 0.2453], ["N", 0.3333, 0.5, 0.2453], ["N", 0.5, 0.8333, 0.2453], ["N", 0.5, 0.3333, 0.2453], ["N", 0.6667, 0.6667, 0.2453], ["N", 0.8333, 1.0, 0.2453], ["N", 0.6667, 0.1667, 0.2453], ["N", 0.8333, 0.5, 0.2453], ["N", 0.0, 0.8333, 0.2453], ["N", 1.0, 0.3333, 0.2453], ["H", 0.3333, 1.0, 0.268], ["H", 0.1667, 0.1667, 0.268], ["H", 0.3333, 0.5, 0.268], ["H", 0.5, 0.8333, 0.268], ["H", 0.6667, 0.6667, 0.268], ["H", 0.6667, 0.1667, 0.268], ["H", 0.8333, 0.5, 0.268], ["H", 0.0, 0.8333, 0.268], ["H", 1.0, 0.3333, 0.268], ["O", 0.1877, 0.7327, 0.7131], ["Hf", 0.9585, 0.9082, 0.8738], ["Hf", 0.2469, 0.9124, 0.8847], ["O", 0.9823, 0.51, 0.9556], ["Sm", 0.4296, 0.0749, 0.7551], ["O", 0.6743, 0.8084, 0.6638], ["O", 0.8407, 0.1951, 0.7189], ["O", 0.7812, 0.8856, 0.7825], ["O", 0.3466, 0.055, 0.803], ["Sm", 0.8394, 0.0375, 0.9371], ["O", 0.845, 0.1738, 0.8487], ["O", 0.9838, 0.0711, 0.8963], ["O", 0.8476, 0.6731, 0.7726], ["O", 0.6388, 0.2225, 0.9045], ["Sm", 0.1879, 0.1541, 0.9283], ["Hf", 0.3668, 0.4993, 0.9298], ["O", 0.8247, 0.848, 0.8386], ["Hf", 0.7463, 0.7266, 0.6918], ["O", 0.5189, 0.9571, 0.7838], ["O", 0.4708, 0.4908, 0.6658], ["O", 0.8279, 0.1607, 0.6621], ["Hf", 0.9303, 0.3556, 0.7452], ["O", 0.3759, 0.5833, 0.8431], ["Hf", 0.4566, 0.9685, 0.824], ["O", 0.6529, 0.5367, 0.7143], ["O", 0.8365, 0.2093, 0.9621], ["O", 0.6585, 0.8695, 0.9618], ["O", 0.077, 0.8871, 0.908], ["O", 0.2347, 0.0302, 0.7306], ["Hf", 0.44, 0.4738, 0.8168], ["O", 0.3012, 0.3148, 0.7927], ["Sm", 0.5956, 0.7372, 0.8698], ["O", 0.0135, 0.0403, 0.6636], ["O", 0.351, 0.3658, 0.7163], ["O", 0.8111, 0.5135, 0.9133], ["O", 0.1574, 0.809, 0.9598], ["Hf", 0.5012, 0.3528, 0.6925], ["O", 0.7683, 0.3347, 0.7683], ["O", 0.4949, 0.9835, 0.9612], ["O", 0.002, 0.2754, 0.7752], ["O", 0.0129, 0.0297, 0.9603], ["Hf", 0.0159, 0.6931, 0.932], ["Hf", 0.3037, 0.492, 0.6922], ["O", 0.1579, 0.3378, 0.6634], ["Hf", 0.4899, 0.8226, 0.9335], ["O", 0.5029, 0.4386, 0.9071], ["Hf", 0.2267, 0.1337, 0.8203], ["Hf", 0.3684, 0.806, 0.6944], ["O", 0.5905, 0.9238, 0.8464], ["O", 0.0429, 0.0926, 0.7176], ["O", 0.2308, 0.3478, 0.9591], ["O", 0.5024, 0.9597, 0.7231], ["Sm", 0.5613, 0.3422, 0.8713], ["O", 0.3222, 0.651, 0.6635], ["Hf", 0.9904, 0.1974, 0.6881], ["Hf", 0.8173, 0.3447, 0.9333], ["O", 0.5369, 0.6644, 0.7928], ["Hf", 0.6847, 0.5972, 0.9287], ["O", 0.4161, 0.9361, 0.9084], ["Hf", 0.2402, 0.626, 0.866], ["Hf", 0.7284, 0.6989, 0.8037], ["O", 0.6281, 0.3143, 0.665], ["Hf", 0.0041, 0.6491, 0.6916], ["Sm", 0.9536, 0.8941, 0.7513], ["O", 0.3451, 0.1492, 0.9606], ["O", 0.1579, 0.8495, 0.6653], ["O", 0.5284, 0.5152, 0.9608], ["O", 0.1135, 0.3849, 0.7175], ["O", 0.8766, 0.2386, 0.9043], ["O", 0.146, 0.9643, 0.8519], ["O", 0.4798, 0.9672, 0.664], ["O", 0.8476, 0.6858, 0.9583], ["Hf", 0.4755, 0.121, 0.9348], ["O", 0.1375, 0.6995, 0.8958], ["O", 0.8405, 0.65, 0.6635], ["Sm", 0.5736, 0.8191, 0.7547], ["O", 0.5519, 0.1397, 0.8493], ["O", 0.75, 0.8406, 0.7257], ["O", 0.6002, 0.4733, 0.7869], ["O", 0.6248, 0.5668, 0.8419], ["O", 0.3838, 0.2969, 0.8433], ["Sm", 0.1795, 0.2572, 0.7519], ["O", 0.9047, 0.5167, 0.7264], ["O", 0.0797, 0.0621, 0.7864], ["O", 0.326, 0.1668, 0.669], ["O", 0.0741, 0.4511, 0.8582], ["O", 0.9633, 0.8122, 0.7055], ["O", 0.3563, 0.6536, 0.9589], ["O", 0.6594, 0.9436, 0.903], ["O", 0.4127, 0.671, 0.7175], ["O", 0.0055, 0.5135, 0.6643], ["O", 0.7982, 0.7522, 0.896], ["Hf", 0.6822, 0.0972, 0.8749], ["O", 0.5625, 0.2672, 0.7259], ["Sm", 0.6489, 0.1461, 0.6909], ["Sm", 0.8973, 0.0899, 0.8083], ["Hf", 0.1484, 0.0038, 0.6902], ["O", 0.2937, 0.8184, 0.8476], ["O", 0.5669, 0.6878, 0.9204], ["O", 0.0777, 0.1656, 0.8416], ["O", 0.3485, 0.1218, 0.9003], ["Hf", 0.7188, 0.4742, 0.7533], ["Hf", 0.035, 0.2695, 0.8743], ["O", 0.2079, 0.3508, 0.9013], ["O", 0.6443, 0.2978, 0.9587], ["O", 0.3593, 0.6547, 0.9008]]}, "definitions": "The barrier for holes is the channel's valence edge less the insulator's, and that for electrons is the insulator's conduction edge less the channel's. By our own rule, the glass's valence edge passes over one filled level for every 20 anions, which in oxides usually puts it 0.2 to 0.7 eV under the highest, and with nitrogen can put it further. Its conduction edge passes over up to as many empty levels that are spread over fewer than ten atoms.", "run_times": ["r²SCAN and HSE06 on the channel's crystal in our DFT code (4 atoms): 11 s on 16 vCPUs (Intel Xeon).", "melt, quench and vibrations of the glass with PET-MAD, 6 runs (97 atoms): 1,700 to 1,896 s each on 4 vCPUs (AMD EPYC).", "r²SCAN relaxation of the glass in our DFT code, 6 runs (97 atoms): 146 to 876 s each on 16 vCPUs (AMD EPYC, Intel Xeon).", "levels of the glass in our DFT code, once with HSE06 and twice with dielectric-dependent PBE0, 6 runs (97 atoms): 410 to 712 s each on 16 vCPUs (AMD EPYC, Intel Xeon).", "melt and quench of the insulator on the channel with PET-MAD, 10 runs (274 atoms): 777 to 2,277 s each on 16 vCPUs (AMD EPYC, Intel Xeon).", "r²SCAN relaxation of the stack in our DFT code, 10 runs (364 atoms): 471 to 850 s each on 16 vCPUs (AMD EPYC, Intel Xeon)."]}